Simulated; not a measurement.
{"formula": "MnNiIr2", "space_group": "I4/mmm", "property": "electric field gradients and quadrupole couplings", "method": {"name": "r²SCAN", "program": "our DFT code", "known_error": "These runs use our DFT code's usual PAW data, as the ground state did."}, "notes": ["The gradients are for atoms at rest. Vzz is the tensor's principal value of largest size. A coupling is the size of eQVzz/h, for the isotope's tabulated quadrupole moment Q (Stone, IAEA, INDC(NDS)-0833, 2021).", "Spin–orbit coupling is left out, which can move the gradients at and beside Ir. In our tests it moved some heavy elements' by next to nothing, and Bi's in Bi₂Se₃ by over half.", "The gradients are those of the magnetic state, whose order, uneven filling of the orbitals or slight distortion can give a site a gradient or an asymmetry that the structure's symmetry forbids. Where it makes a site's atoms differ, the largest is given. An NQR line leaves out the hyperfine field of that order, which would split it.", "The remaining notes are on the crystal's structure and ground state.", "r²SCAN can give a metal moments that are too large, or that the real one lacks, and can choose the wrong order."], "caution": "Some of these results are doubtful; see the notes after them.", "structure": {"cell": {"a": 3.795, "c": 7.251}, "sites": [["Mn", "2a", 0, 0, 0], ["Ni", "2b", 0, 0, 0.5], ["Ir", "4d", 0, 0.5, 0.25]], "relaxed_in": "r²SCAN", "starting_structure": "a calculated one from the Alexandria database"}, "values": {"sites": {"Mn": {"Vzz_1e21_V_per_m2": -1.7, "asymmetry": 0.0, "isotope": "55Mn", "quadrupole_coupling_size_MHz": 13.6, "highest_NQR_line_MHz": 4.07}, "Ni": {"Vzz_1e21_V_per_m2": 0.84, "asymmetry": 0.0, "isotope": "61Ni", "quadrupole_coupling_size_MHz": 3.3, "highest_NQR_line_MHz": 1.65}, "Ir": {"Vzz_1e21_V_per_m2": 8.13, "asymmetry": 0.0, "Vzz_axis": "along c", "isotope": "191Ir", "quadrupole_coupling_size_MHz": 160, "highest_NQR_line_MHz": 80.2}}}, "ground_state": {"method": "r²SCAN", "program": "our DFT code", "energy_above_hull_meV_per_atom": 51, "magnetic_order": "antiferromagnetic"}, "notes_on_the_results": {"notes": ["By Löwdin's projections in our DFT code, Ir's d orbitals hold 8.04 electrons, and dxy + dx²−y² − (dxz + dyz)/2 − dz² is −0.12, with z along the axis of Vzz. These counts move charge from anions to cations, so they compare only between sites with like neighbours, and to about 0.03 electron. A positive imbalance makes Vzz more positive, but uneven p orbitals, which aren't counted, often outweigh it.", "The gradient at Ir is less sure than the known error says.", "The gradient at Ni is less sure than the known error says. In our repeats of gradients over 0.3 × 10²¹ V/m² that passed our other checks, our DFT code's and VASP's sizes differed by over a quarter at 17 of 48 sites of Ni, against 4% of the sites of most other elements.", "At Mn and Ni, a coarser mesh of k-points may change the gradient by up to a quarter, or by 0.04 × 10²¹ V/m² where it is small."]}, "run_times": {"this_property": ["Our DFT code, r²SCAN single point with electric field gradients (8 atoms, 3,600 k-points, spin-polarised): 32 s on 16 vCPUs (AMD EPYC).", "Our DFT code, r²SCAN single point with electric field gradients on a coarser k-mesh as a check (8 atoms, 1,728 k-points, spin-polarised): 85 s on 4 vCPUs (Intel Xeon).", "Our DFT code, r²SCAN single point (8 atoms, 810 k-points, spin-polarised): 40 s on 4 vCPUs (Intel Xeon).", "Together these used 17 vCPU-minutes."]}}